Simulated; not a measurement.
{"formula": "C4H8Cl2O2Sn", "space_group": "P2_1/c", "property": "spin–orbit splittings at the band edges", "method": {"name": "r²SCAN with spin–orbit coupling", "program": "dft", "known_error": "In our tests on 11 semiconductors with no atom heavier than tellurium, r²SCAN's split-off energies were typically 5% under the measured ones (in Carrier and Wei, arXiv:cond-mat/0403409), while its gaps are usually too narrow, and its spin splittings have had only one test against measurement (Sakano et al., arXiv:1205.3005)."}, "notes": ["The bands, and so the gap, were made self-consistent with spin–orbit coupling, with no atom moved.", "The crystal has an inversion, which with time reversal keeps every level twofold, so no band's spins are split.", "Coordinates of k are in the reciprocal axes of the conventional cell.", "The remaining notes are on the crystal's structure and ground state.", "The gap in r²SCAN+rVV10 is typically 20 to 30% too narrow, by our tests."], "structure": {"cell": {"a": 6.723, "b": 9.917, "c": 12.293, "beta": 99.27}, "sites": [["Sn", "4e", 0.0716, 0.164, 0.2683], ["H", "4e", 0.0282, -0.0025, 0.0976], ["H", "4e", 0.0482, 0.6298, 0.0383], ["H", "4e", 0.1182, 0.1551, 0.0557], ["H", "4e", 0.2128, 0.7491, 0.117], ["H", "4e", 0.2426, 0.5731, 0.1456], ["H", "4e", 0.2886, 0.0409, 0.1354], ["H", "4e", 0.4682, 0.6594, 0.9977], ["H", "4e", 0.4545, 0.1742, 0.6331], ["C", "4e", 0.1349, 0.079, 0.1203], ["C", "4e", 0.1347, 0.6532, 0.1189], ["C", "4e", 0.2493, 0.599, 0.8599], ["C", "4e", 0.4199, 0.6884, 0.912], ["O", "4e", 0.0833, 0.6426, 0.8113], ["O", "4e", 0.2902, 0.0256, 0.3689], ["Cl", "4e", 0.3273, 0.1731, 0.8302], ["Cl", "4e", 0.3568, 0.6378, 0.407]], "relaxed_in": "r²SCAN+rVV10", "starting_structure": "a measured one from the Crystallography Open Database"}, "values": {"r²SCAN_gap_without_the_coupling_eV": 5.37, "r²SCAN_gap_with_the_coupling_eV": 5.37, "valence_top_at": "near k = (0, 0.08, 0)", "conduction_bottom_at": "near k = (0, 0.08, 0)", "valence_spin_splitting_meV": 0, "valence_spin_splitting_coefficient_α_eV_Å": 0, "conduction_spin_splitting_meV": 0, "conduction_spin_splitting_coefficient_α_eV_Å": 0}, "ground_state": {"method": "r²SCAN+rVV10", "program": "dft", "energy_above_hull_meV_per_atom": 179, "magnetic_order": "none"}, "notes_on_the_results": {"notes": ["Without the coupling, neither edge is a threefold level that lies clear of the other bands, so no split-off energy is given.", "The remaining notes are on the crystal's structure and ground state.", "Its volume ends 7% smaller than in the measured structure from which it began. The calculation leaves out thermal and zero-point expansion."]}, "run_times": {"this_property": ["r²SCAN single point, 2 runs (68 atoms): 11 s (16 k-points) and 21 s (60 k-points) on 16 vCPUs (AMD EPYC).", "r²SCAN single point with band energies, 2 runs (68 atoms, 16 k-points): 13 s (bands at 5 k-points) and 34 s (bands at 59 k-points) on 16 vCPUs (AMD EPYC).", "r²SCAN+SOC single point with band energies (68 atoms, 16 k-points, with a search for the band edges over many further k-points): 46 s on 16 vCPUs (AMD EPYC).", "Together these used 33 vCPU-minutes."]}}